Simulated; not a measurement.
{"reaction": "Ta(OEt)5 + SiH4 → TaH(OEt)4 + SiH3(OEt)", "what": "Exchange of OEt in pentaethoxotantalum with SiH4, giving the hydride and SiH3–OEt, in the gas", "ligands": {"OEt": "ethoxo"}, "about": "Each species is calculated as one uncharged molecule in vacuum, in its lowest form found, whatever its form in a real solid, liquid or vapour. Molecules are chosen to fill series, and some have never been made.", "series": ["Exchange of X in TaX5 with SiH4, giving the hydride and SiH3–X, in the gas", "Exchange of OEt in Ta(OEt)5 with a co-reactant, in the gas"], "method": {"program": "The DFT code, in Gaussian basis sets, with all electrons and scalar relativity (X2C).", "structures": "Shapes, conformers and spins were searched with the learned potential OrbMol-v2. The lowest few of each spin were then relaxed in PBE0-D3(BJ), which also gave the harmonic vibrations. That used x2c-TZVPPall on C and H, and the energies' basis on other atoms.", "energies": "Single points on those structures, each with a search for lower electronic states, in x2c-TZVPPall (quadruple zeta from K on) with added diffuse functions, and with no counterpoise correction. Open shells are unrestricted, and so is a singlet where that lowers it. Each species has the spin that is lowest in ωB97M-V, which is the main method. ωB97M(2) is a double hybrid.", "CCSD(T)": "On restricted Hartree–Fock orbitals, in x2c-TZVPPall, plus MP2's change on going to x2c-QZVPPall with added diffuse functions. Hf to Hg instead have cc-pwCVTZ-PP and cc-pwCVQZ-PP, with core potentials. The valence is correlated, with any shells just under it, and the rest is frozen. It isn't extrapolated to a complete basis.", "thermal_terms": "An ideal gas at 1 bar, of rigid rotors with PBE0-D3(BJ)'s unscaled harmonic vibrations. The entropy of modes under about 100 cm⁻¹ is damped by Grimme's formula. Only one conformer counts, so entropies and free energies of floppy molecules are rough. All the methods share these terms, and the spin–orbit shift.", "charges_and_bond_orders": "Intrinsic charges and spin populations come from the DFT code's own form of intrinsic atomic orbitals, and bond orders are Wiberg–Mayer indices in similar orbitals.", "spin_orbit_coupling": "Its shift is that of self-consistent two-component PBE0, in a triple-zeta basis with spin–orbit core potentials on heavy atoms. A light degenerate radical has its first-order lowering instead, and a free F, Cl or Br atom has its hydride's shift plus that lowering (an atom's from the DFT code's built-in PBE atom)."}, "check_against_measurements": "This reaction counts as unchecked, as the check had too few cases like it. On 30 measured exchange enthalpies (nearly all the mean, per ligand, of replacing all of a centre's halides, methyls or hydrides with HF or water), ωB97M-V is off by a mean of 5 kJ/mol (11%), and passes the marks that were set beforehand.", "check_of_the_search": "Of 139 random reactions that were searched again, with 2.5 times the effort and other random starts, 0 of 263 species and 2 of 32 saddles came out over 4 kJ/mol lower. The largest fall in a barrier was 41 kJ/mol (13%). The reaction enthalpies moved by a mean of 0.1 kJ/mol (0.04%). That leaves out 1 whose repeat hadn't ended.", "products_less_reactants": {"enthalpy_at_298_K_kJ_per_mol": {"ωB97M-V": 47.8, "PBE0-D3(BJ)": 48.1, "r²SCAN-D4": 52.9, "ωB97M(2)": 51.2, "CCSD(T)": 55.4}, "agreement": "The 5 values agree on its sign. They span 8 kJ/mol, or 16% of ωB97M-V's.", "its_parts_kJ_per_mol": {"ωB97M-V electronic energy": 46.5, "spin–orbit shift": -0.4, "PBE0-D3(BJ) zero-point energy": 4.4, "heating to 298 K": -2.7}, "PBE0-D3(BJ)_entropy_at_298_K_J_per_mol_K": 39, "ωB97M-V_Gibbs_energy_at_1_bar_kJ_per_mol": {"298 K": 36, "500 K": 27, "700 K": 19}, "D3(BJ)_dispersion's_part_of_PBE0's_value_kJ_per_mol": 9.7}, "barrier": {"path": "One step, in the reactant's spin, in which one molecule of silane passes a hydrogen to the centre and takes the ligand, through a four-membered ring. No other mechanism was searched, and one may be faster.", "no_result": "In 32 tries the learned potential OrbMol-v2 found no saddle point that joins these reactants and products. That doesn't show that there is none."}, "species": [{"species": "Ta(OEt)5", "name": "pentaethoxotantalum", "formula": "C10H25O5Ta", "spin": "singlet", "starts_relaxed": {"by the learned potential": 56, "by DFT, until clearly higher": 2}, "in_PBE0-D3(BJ)": {"bonds_to_the_centre": [{"ligand": "OEt", "count": 4, "distances_Å": {"Ta–O": 1.912}, "bond_order": 0.9, "relaxed_force_constant_N_per_m": 333, "ligand's_intrinsic_charge_e": -0.38}, {"ligand": "OEt", "count": 1, "distances_Å": {"Ta–O": 1.892}, "bond_order": 0.94, "relaxed_force_constant_N_per_m": 379, "ligand's_intrinsic_charge_e": -0.35}], "angles_degrees": {"O–Ta–O": [86, 87, 90, 91, 92, 95, 119, 122, 173]}, "centre's_charge_e": {"intrinsic": 1.83, "Bader": 3.01}, "dipole_moment_D": 1.16, "highest_filled_level_eV": -7.57, "orbital_gap_eV": 7.32, "zero_point_energy_kJ_per_mol": 924.0, "entropy_at_298_K_J_per_mol_K": 685, "strongest_harmonic_infrared_bands_[cm⁻¹,km/mol]": [[570, 363], [1106, 243], [1143, 671], [1175, 997], [3126, 249]], "atoms_Å": "Ta 0.000 0.000 0.000; C -3.461 -1.423 0.446; C -2.456 -1.678 -0.654; O -1.619 -0.565 -0.845; H -4.126 -2.281 0.567; H -2.953 -1.248 1.397; H -4.068 -0.545 0.217; H -1.851 -2.560 -0.418; H -2.972 -1.873 -1.600; C 1.082 -3.160 2.527; C -0.114 -2.308 2.164; O 0.096 -1.640 0.961; H 1.972 -2.538 2.639; H 1.277 -3.900 1.750; H 0.904 -3.684 3.469; H -0.306 -1.566 2.950; H -1.010 -2.937 2.079; C -1.713 2.417 2.397; C -0.246 2.201 2.104; O -0.003 0.878 1.699; H -2.312 2.247 1.500; H -2.056 1.730 3.172; H -1.891 3.440 2.739; H 0.352 2.391 3.002; H 0.091 2.895 1.326; C 1.859 -0.206 -3.310; C 2.291 0.387 -1.990; O 1.639 -0.241 -0.913; H 2.072 -1.276 -3.341; H 0.786 -0.065 -3.459; H 2.386 0.276 -4.136; H 3.368 0.259 -1.846; H 2.071 1.461 -1.967; C -0.738 3.084 -2.757; C -1.263 2.503 -1.462; O -0.311 1.687 -0.857; H -1.489 3.729 -3.219; H 0.160 3.677 -2.576; H -0.489 2.288 -3.460; H -2.167 1.909 -1.651; H -1.538 3.313 -0.775"}}, {"species": "SiH4", "name": "silane", "formula": "H4Si", "smiles": "[SiH4]", "spin": "singlet"}, {"species": "TaH(OEt)4", "name": "tetraethoxohydridotantalum", "formula": "C8H21O4Ta", "spin": "singlet", "starts_relaxed": {"by the learned potential": 56, "by DFT, until clearly higher": 2}, "in_PBE0-D3(BJ)": {"bonds_to_the_centre": [{"ligand": "H", "count": 1, "distances_Å": {"Ta–H": 1.783}, "bond_order": 0.79, "relaxed_force_constant_N_per_m": 180, "ligand's_intrinsic_charge_e": -0.3}, {"ligand": "OEt", "count": 4, "distances_Å": {"Ta–O": 1.89}, "bond_order": 0.98, "relaxed_force_constant_N_per_m": 393, "ligand's_intrinsic_charge_e": -0.32}], "angles_degrees": {"H–Ta–O": [81, 119], "O–Ta–O": [94, 95, 121, 161]}, "centre's_charge_e": {"intrinsic": 1.64, "Bader": 2.82}, "dipole_moment_D": 0.85, "highest_filled_level_eV": -7.2, "orbital_gap_eV": 7.01, "zero_point_energy_kJ_per_mol": 758.9, "entropy_at_298_K_J_per_mol_K": 605, "strongest_harmonic_infrared_bands_[cm⁻¹,km/mol]": [[1141, 354], [1158, 249], [1174, 386], [1181, 542], [1790, 304]], "atoms_Å": "Ta 0.000 0.000 0.000; H -0.912 1.454 0.483; C 2.608 3.125 -0.061; C 1.420 2.685 -0.887; O 1.145 1.330 -0.700; H 2.409 2.981 1.003; H 3.497 2.550 -0.327; H 2.819 4.183 -0.230; H 1.618 2.853 -1.952; H 0.533 3.269 -0.619; C 3.292 -1.661 0.212; C 2.700 -0.719 1.236; O 1.294 -0.716 1.181; H 2.917 -2.676 0.360; H 4.381 -1.680 0.295; H 3.034 -1.341 -0.800; H 2.988 -1.024 2.246; H 3.072 0.298 1.073; C -3.832 -1.169 0.707; C -2.672 -0.688 1.549; O -1.462 -0.824 0.869; H -3.910 -0.582 -0.210; H -3.704 -2.218 0.436; H -4.770 -1.069 1.258; H -2.614 -1.266 2.478; H -2.811 0.364 1.822; C -0.239 -3.199 -1.826; C -1.029 -1.944 -2.121; O -0.349 -0.793 -1.682; H -0.104 -3.325 -0.750; H -0.764 -4.078 -2.208; H 0.745 -3.154 -2.296; H -1.191 -1.839 -3.198; H -2.010 -1.993 -1.636"}}, {"species": "SiH3(OEt)", "name": "ethoxysilane", "formula": "C2H8OSi", "spin": "singlet", "starts_relaxed": {"by the learned potential": 24, "by DFT, until clearly higher": 2}, "in_PBE0-D3(BJ)": {"bonds_to_the_centre": [{"ligand": "H", "count": 1, "distances_Å": {"Si–H": 1.479}, "bond_order": 0.95, "relaxed_force_constant_N_per_m": 290, "ligand's_intrinsic_charge_e": -0.13}, {"ligand": "H", "count": 2, "distances_Å": {"Si–H": 1.489}, "bond_order": 0.91, "relaxed_force_constant_N_per_m": 276, "ligand's_intrinsic_charge_e": -0.16}, {"ligand": "OEt", "count": 1, "distances_Å": {"Si–O": 1.642}, "bond_order": 0.79, "relaxed_force_constant_N_per_m": 470, "ligand's_intrinsic_charge_e": -0.45}], "angles_degrees": {"H–Si–H": [108, 110], "H–Si–O": [107, 111]}, "centre's_charge_e": {"intrinsic": 0.91, "Bader": 2.86}, "dipole_moment_D": 1.12, "highest_filled_level_eV": -8.11, "orbital_gap_eV": 7.93, "zero_point_energy_kJ_per_mol": 250.7, "entropy_at_298_K_J_per_mol_K": 325, "strongest_harmonic_infrared_bands_[cm⁻¹,km/mol]": [[950, 127], [983, 171], [1154, 235], [2196, 240], [2253, 104]], "atoms_Å": "Si 0.000 0.000 0.000; H -1.340 -0.482 -0.400; H 0.395 -0.595 1.307; H 1.016 -0.402 -1.012; C 0.594 3.884 0.494; C 1.006 2.434 0.476; O -0.103 1.635 0.109; H 0.242 4.193 -0.491; H -0.212 4.043 1.212; H 1.439 4.516 0.775; H 1.826 2.281 -0.238; H 1.372 2.130 1.465"}}], "run_times": ["search over shapes, conformers and spins, with the learned potential OrbMol-v2, 4 runs (5 to 41 atoms): 10 to 903 s each on 4 vCPUs (AMD EPYC).", "PBE0-D3(BJ) relaxations and vibrations, in the DFT code, 2 runs (34 to 41 atoms): 561 to 757 s each on 16 vCPUs (AMD EPYC).", "single points in four functionals, with PBE0's charges and bond orders, in the DFT code, 2 runs (34 to 41 atoms): 173 to 231 s each on 16 vCPUs (AMD EPYC).", "PBE0-D3(BJ) relaxations and vibrations, in the DFT code, 2 runs (5 to 12 atoms): 10 to 27 s each on 4 vCPUs (AMD EPYC).", "single points in four functionals, with PBE0's charges and bond orders, in the DFT code, 2 runs (5 to 12 atoms): 12 to 29 s each on 4 vCPUs (AMD EPYC).", "PBE0 single points without and with spin–orbit coupling, in the DFT code, 2 runs (34 to 41 atoms): 17 to 20 s each on 16 vCPUs (AMD EPYC).", "CCSD(T) in a triple-zeta basis, and MP2 in a quadruple-zeta one, in the DFT code, 2 runs (34 to 41 atoms): 75 to 208 s each on one H200.", "PBE0 single points without and with spin–orbit coupling, in the DFT code, 2 runs (5 to 12 atoms): 2 to 5 s each on 4 vCPUs (AMD EPYC).", "CCSD(T) in a triple-zeta basis, and MP2 in a quadruple-zeta one, in the DFT code (5 atoms): 5 s on 4 vCPUs (AMD EPYC).", "CCSD(T) in a triple-zeta basis, and MP2 in a quadruple-zeta one, in the DFT code (12 atoms): 21 s on 8 vCPUs (AMD EPYC).", "search for the saddle point, with the learned potential OrbMol-v2 (46 atoms): 2,570 s on 4 vCPUs (AMD EPYC)."]}